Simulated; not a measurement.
{"formula": "Ag2BiAlS4", "space_group": "Pmn2_1", "property": "spontaneous polarisation and its reversal", "method": {"name": "r²SCAN, by the Berry phase along a path from a relaxed non-polar structure, at 0 K", "program": "The DFT code, with our own scripts for that structure, the path, the branch and the barrier", "known_error": "In our tests on 22 ferroelectric phases, the polarisation at 0 K was typically 28% from the one measured at finite temperature and usually too high, by half or more in all five with barriers under 5 meV per atom. At worst it was 6.6 times the measured one in SrBi₂Ta₂O₉ and 3.5 times in Sn₂P₂S₆, or 1.9 and 2.3 times other published values, which we took up only after seeing those misses. No measurement tests the barrier or the field."}, "notes": ["The polarisation is the change from the reference, a non-polar structure halfway to the reversed crystal, on the one branch that the Berry phase follows over 7 points of a path from there to the crystal, which are interpolated and not relaxed. It is the charge that this route carries, and one that moves other atoms, or turns whole molecules, can give another size or the opposite sign.", "The reference was relaxed with its symmetry held, and is given with its own axes, origin and order of sites.", "The shifts of the crystal's sites run from the reference to the crystal, and are measured from the mean of the S atoms.", "The reference is the top of the path. Another route could be easier.", "The ideal field comes from the path's steepest slope of the energy against the polarisation, with the whole crystal turning over at once. Real crystals switch at far lower fields, by moving the walls between domains, if they don't break down first.", "Of five far references that were found, DFT was given only the two that a learned potential, PET-OMat, chose after relaxing each itself. No value here is the potential's.", "References were sought only in the crystal's primitive cell. An antipolar order that needs a larger cell wasn't tried, and could lie far lower, even below the crystal.", "Where a cation has a lone pair, as Pb, Bi and Sn can, r²SCAN can greatly overstate the polar distortion, as it did in PbTiO₃ and Sn₂P₂S₆.", "Spin–orbit coupling, which the path leaves out, may narrow the gap along it, and if it closes the gap the polarisation doesn't hold.", "The remaining notes are on the crystal's structure and ground state.", "r²SCAN puts Cu's and Ag's filled d levels too high, so such a compound's gap is typically 0.6 to 1.1 eV too narrow, and can close.", "With spin–orbit coupling a gap in r²SCAN is usually too narrow, so it needn't be nearer the real one than the gap without."], "caution": "Some of these results are doubtful; see the notes after them.", "values": {"spontaneous_polarisation_μC_per_cm2": 52.8, "switching_barrier_upper_bound_meV_per_atom": 87.8, "polar_well_depth_upper_bound_meV_per_atom": 87.8, "ideal_switching_field_upper_bound_MV_per_cm": 23.4, "its_components_along_the_axes_μC_per_cm2": {"c": 52.8}, "quanta_between_branches_μC_per_cm2": {"c": 26.7}, "shifts_along_the_polarisation_Å": {"Ag": 0.75, "Bi": 0.6, "Al": 0.73, "S1": 0.02, "S2": -0.16, "S3": 0.07}, "reference_band_gap_eV": 0.39, "reference_energy_above_the_crystal_meV_per_atom": 87.8, "reference_structure": {"space_group": "Pmmn", "origin_choice": 2, "cell": {"a": 5.529, "b": 9.319, "c": 7.104}, "sites": [["Ag", "4e", 0.25, 0.0075, 0.1866], ["Bi", "2a", 0.25, 0.25, 0.7284], ["Al", "2b", 0.25, 0.75, 0.657], ["S", "2a", 0.25, 0.25, 0.3733], ["S", "2b", 0.25, 0.75, 0.3393], ["S", "4e", 0.25, 0.5455, 0.8197]]}}, "structure": {"cell": {"a": 8.925, "b": 6.715, "c": 6.375}, "sites": [["Ag", "4b", 0.2522, 0.1902, 0], ["Bi", "2a", 0, 0.2893, 0.4774], ["Al", "2a", 0, 0.6643, 0.9981], ["S", "2a", 0, 0.3439, 0.8862], ["S", "2a", 0, 0.6601, 0.3584], ["S", "4b", 0.2065, 0.8218, 0.8936]], "relaxed_in": "r²SCAN", "starting_structure": "a calculated one from the Alexandria database"}, "ground_state": {"method": "r²SCAN", "program": "dft", "energy_above_hull_meV_per_atom": 56, "magnetic_order": "none"}, "notes_on_the_results": {"notes": ["The path has a gap at every point that was calculated.", "The search went on to far references, which take a large shear, or a shift of over 1.2 Å for some atom or 0.56 Å as a root mean square. Their paths' values are printed only for comparison, since a real crystal may well not switch by so long a route.", "A far one, in space group Pmna, lies 126 meV per atom above the crystal. Its unrelaxed path's barrier is 182 meV per atom, and it carries 27.4 μC/cm².", "A far one, in space group I4/mmm, lies 227 meV per atom above the crystal. It gives no polarisation, since it has no gap, or one under 0.15 eV, in r²SCAN (whose gaps are usually too narrow)."]}, "run_times": {"this_property": ["r²SCAN relaxation, 3 runs (16 atoms, 24 k-points): from 40 s (11 steps) to 49 s (12 steps) on 4 vCPUs (Intel Xeon), summing to 2.2 min.", "r²SCAN relaxation, 4 runs (16 atoms): from 7 s (54 k-points, 5 steps) to 27 s (144 k-points, 6 steps) on 16 vCPUs, summing to 71 s.", "r²SCAN single point, 2 runs (16 atoms, 120 k-points): 24 to 29 s each on 4 vCPUs (Intel Xeon).", "r²SCAN single point with band energies, 2 runs (16 atoms, 72 k-points): 14 s (bands at 93 k-points) and 19 s (bands at 90 k-points) on 16 vCPUs.", "r²SCAN single point with band energies, 8 runs (16 atoms, 72 k-points): from 19 s (bands at 9 k-points) to 58 s (bands at 8 k-points) on 4 vCPUs (Intel Xeon), summing to 4.6 min.", "r²SCAN single point with Berry-phase polarisation, 18 runs (16 atoms): from 21 s (100 k-points) to 98 s (140 k-points) on 4 vCPUs (Intel Xeon), summing to 15 min.", "The learned potential PET-OMat, screening of polarisation-switching paths (16 atoms, 5 paths): 19 s on 4 vCPUs (AMD EPYC).", "Together these used 2.0 vCPU-hours."]}}